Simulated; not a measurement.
{"formula": "Cu2NiSiS4", "space_group": "Fmm2", "property": "orbital make-up of the electronic states", "method": {"name": "r²SCAN, with Löwdin's projections of the states", "program": "our DFT code", "known_error": "In our tests on 61 crystals, our DFT code and VASP agreed within 0.05 eV on a centre and 1 point on a share nine times in ten, but another choice of orbitals often changes a share by 10 to 60% of itself, and typically moves a centre by 0.1 eV, or by 0.3 for an early metal's d and 0.7 for a metal's p."}, "notes": ["Our DFT code projects the states on free atoms' orbitals, made orthogonal by Löwdin's method, and our own script averages over energy, so counts and shares are approximate.", "A shell's centre is the mean energy of the middle 80% of its filled states, over all its element's atoms, and its marks are the means around their 10% and 90% points. Its count includes its share of the bonds, so a formally empty shell has one too.", "Energies are from the Fermi level, and states are counted down to −12 eV, or −17 for Si 3p and S 3p. A shell may have gaps between its marks, so its centre is a mean and needn't be a level. Weight in a distant band can pull a mark far out, and the centre too.", "Densities of states are of both spins, and are converged to about 5%, except beside narrow peaks and in dips. Those at the Fermi level are averaged over about 0.1 eV, so beside a steep edge they take in its tail.", "The rest of the states lies in shells that aren't named, such as most elements' outer s, or in no orbital, as between the atoms. Most metals' empty p shells aren't projected on, so their neighbours' counts and shares take in part of that weight.", "The remaining notes are on the crystal's structure and ground state.", "r²SCAN can give a metal moments that are too large, or that the real one lacks, and can choose the wrong order."], "caution": "The crystal's structure or ground state is in some doubt; see the notes after the results.", "structure": {"cell": {"a": 7.238, "b": 7.486, "c": 10.273}, "sites": [["Cu", "8b", 0.25, 0.25, 0], ["Ni", "4a", 0, 0, 0.2373], ["Si", "4a", 0, 0, 0.7539], ["S", "8c", 0, 0.2339, 0.6333], ["S", "8d", 0.2446, 0, 0.8735]], "relaxed_in": "r²SCAN", "starting_structure": "a calculated one from the Open Quantum Materials Database"}, "values": {"filled_shells": {"Cu 3d": {"electrons_per_atom": 9.7, "centre_eV": -2.2, "lower_mark_eV": -4.3, "upper_mark_eV": -0.9}, "Ni 3d": {"electrons_per_atom": 8.5, "centre_eV": -2.88, "lower_mark_eV": -5.0, "upper_mark_eV": -1.3}, "Si 3p": {"electrons_per_atom": 2.2, "centre_eV": null, "lower_mark_eV": null, "upper_mark_eV": -2.7}, "S 3p": {"electrons_per_atom": 4.8, "centre_eV": -4.48, "lower_mark_eV": -6.9, "upper_mark_eV": -1.1}}, "states_at_the_fermi_level_per_eV_per_atom": 0.19, "mean_states_per_eV_per_atom_in_ranges_from_the_fermi_level": {"−1.5 to 0 eV": 0.74, "−0.3 to 0 eV": 0.17, "0 to 0.3 eV": 0.31, "0 to 1.5 eV": 0.17}, "shares_at_the_fermi_level_percent": {"Ni 3d": 55, "S 3p": 22, "Cu 3d": 13, "Si 3p": 3, "the rest": 6}, "states_at_the_fermi_level_per_eV_per_atom_of_its_element": {"Cu 3d": 0.1, "Ni 3d": 0.86, "Si 3p": 0.04, "S 3p": 0.087}}, "ground_state": {"method": "r²SCAN", "program": "our DFT code", "energy_above_hull_meV_per_atom": 11, "magnetic_order": "antiferromagnetic"}, "notes_on_the_results": {"notes": ["Part of Si 3p lies far down, among the s bands, which pull its lower mark down to −14.4 eV, and can pull its centre too, which comes out at −8.00 eV, so neither is given as a value.", "Within 1.5 eV of the Fermi level the density of states, per eV and atom and averaged over about 0.1 eV, is highest (1.21) at the lower end of that range. Within 1.5 eV of the Fermi level it is lowest (0.000) at +1.40 eV.", "The remaining notes are on the crystal's structure and ground state.", "The crystal's relaxation began in space group I-42m with 8 atoms in the primitive cell, and didn't keep that symmetry.", "The ground state's bands, in r²SCAN, touch or overlap only slightly, and that functional can close a real gap."]}, "run_times": {"this_property": ["Our DFT code, r²SCAN single point with density of states (16 atoms, 180 k-points, 1,089-point k-mesh for the density of states, spin-polarised): 87 s on 16 vCPUs (AMD EPYC)."]}}